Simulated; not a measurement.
{"formula": "YbPdSn", "space_group": "Pnma", "property": "optical response and colour of a metal", "method": {"name": "r²SCAN", "program": "dft", "known_error": "In our tests on 21 metals, its reflectance near 633 nm missed the measured one by 4 percentage points in the median, but by 19 to 28 in copper, TiN and AuAl₂, and in an earlier test by 38 in VN."}, "notes": ["The spectrum is that of independent particles, without local fields or spin–orbit coupling. The free electrons' damping isn't calculated, but taken as 0.1 eV. The transitions between bands are smeared by 0.1 eV, and their lifetimes, which would smooth peaks and dips, are left out.", "A reflectance is a flat surface's at normal incidence, and the colour is that of its mirror reflection in daylight. They and ε are means over polarisations. The film is free-standing and has that mean ε, and the sunlight is AM1.5G. The sphere is far smaller than the wavelength, and a value for a range is a mean over photon energy.", "Correlation, which makes the electrons of a narrow f band heavier, is left out, so the real plasma energies are probably lower. r²SCAN misplaces the f levels of Yb, so the transitions from or to them are unreliable.", "The lowest plasmon is taken as the first energy at which ε₁ rises through zero with an ε₂ under 2, or under 5 if that zero is sharp. The strongest peak of energy loss can lie far higher. Over 8 eV ε₁ often grazes zero, so the plasmon can be many eV wide, and another zero could have counted. Its energy hasn't been tested against measurement.", "The remaining notes are on the crystal's structure and ground state.", "r²SCAN binds trivalent Yb too weakly, by about 0.6 eV for each Yb atom beyond its usual error, and divalent YbCl₂ by 0.4, in our tests against measurement. It also puts Yb's filled 4f levels too high, which narrows the gap of a compound of divalent Yb or closes it."], "caution": "The crystal's structure or ground state is in some doubt; see the notes after the results.", "values": {"unscreened_plasma_energy_of_free_electrons_eV": 3.1, "least_unscreened_plasma_energy_over_polarisations_eV": 2.68, "polarisation_of_plasmon_and_onset": "along b", "lowest_plasmon_eV": 13.18, "interband_onset_eV": null, "reflectance_percent": {"450 nm": 47, "550 nm": 46, "633 nm": 53, "650 nm": 53}, "permittivity_at_633_nm": {"ε1": -2.5, "ε2": 13}, "interband_ε2": {"0.5 eV": 85, "0.75 eV": 53, "1 eV": 30, "1.25 eV": 20, "1.5 eV": 17, "2 eV": 13, "3 eV": 9.7, "5 eV": 7.2}, "plasmonic_quality_−ε1/ε2_at_633_nm": 0.18, "colour_CIELAB": {"L*": 75, "a*": 4, "b*": 0, "C*": 4}, "sunlight_absorbed_by_an_opaque_piece_percent": 42, "daylight_through_a_10_nm_film_percent": 34, "width_of_hyperbolic_range_eV": 0.0, "absorption_of_a_small_sphere_in_water_um2_per_um3": {"400 to 700 nm": 22, "700 to 1350 nm": 7.1}, "mean_interband_ε2_from_800_to_2500_nm": 37}, "structure": {"cell": {"a": 7.197, "b": 4.629, "c": 7.928}, "sites": [["Yb", "4c", 0.015, 0.25, 0.1979], ["Pd", "4c", 0.2907, 0.25, 0.9075], ["Sn", "4c", 0.1824, 0.25, 0.5814]], "relaxed_in": "r²SCAN", "starting_structure": "a calculated one from the Materials Project"}, "ground_state": {"method": "r²SCAN", "program": "dft", "energy_above_hull_meV_per_atom": 0, "magnetic_order": "none"}, "notes_on_the_results": {"notes": ["The free electrons' plasma energy is 3.10 eV (3.2 along a, 3.4 along b and 2.7 along c). The plasmon is given for light polarised along b, where the crystal conducts best. That polarisation's ε₁ first rises through zero at 2.17 eV, but with an ε₂ of 8.1 that is too damped to count as a plasmon. The lowest zero that is sharp, or has little loss, is the plasmon at 13.18 eV.", "For light polarised along b, the ε₂ of the transitions between bands is already over 1 at 0.3 eV, the lowest energy that is looked at, so no onset is given. A clear window, in which it stays under 1 just above the plasmon, is looked for only where the plasmon lies under 5 eV.", "At 633 nm, by axis, ε is 1.2 + 17i along a, −5.1 + 10i along b and −3.6 + 13i along c. Depending on the polarisation, it reflects 50% along a, 55% along b and 53% along c, a contrast of 6 points by the unrounded values.", "The absorption of a small sphere of it in water has no strong, clear peak between 0.5 and 5 eV, but rises to 59 μm² per μm³ by 5 eV. The sphere's plasmon needs ε₁ near −3.5 and a small ε₂.", "From 3.30 eV to 4.34 eV, ε₁ is negative for one polarisation and positive for another, and that is the widest of several such stretches. But to count as hyperbolic it has to be larger in size than ε₂ in both, and no such range is 0.05 eV wide. Within that stretch it comes nearest at 3.80 eV, where ε is 0.66 + 5.8i along a, 1.4 + 7.1i along b and −2.2 + 6.7i along c.", "The remaining notes are on the crystal's structure and ground state.", "Learned potentials relaxed some other structures of this formula and put them higher, and DFT didn't calculate them, so one may still be lower.", "Spin–orbit coupling takes the ground state's density of states at the Fermi level from 0.91 to 2.14 per eV per atom. So large a change may come from a sharp peak, and is then unreliable."]}, "run_times": {"this_property": ["r²SCAN single point with independent-particle optics (12 atoms, 224 k-points, 112-point k-mesh for the optics, 230 bands, k·p interpolation between the k-points): 4.2 min on 4 vCPUs (AMD EPYC)."]}}